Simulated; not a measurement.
{"formula": "ZrOTe", "space_group": "P4/nmm", "property": "point defect", "of": {"defect": "Zr vacancy"}, "method": {"name": "r²SCAN+rVV10 supercell at one k-point, searched from several starting structures in PBEsol, corrected for its size, and set against HSE06's band edges", "program": "VASP 6.6.1, with our DFT code for the band edges and the permittivity, and pydefect 0.10.1 for the correction"}, "notes": ["Charges from +2 to −4 were calculated, in a supercell of 48 atoms whose images lie 10.3 Å apart. There, at one mean-value k-point, away from Γ, VASP relaxed 24 defect structures with PBEsol, and then, with r²SCAN+rVV10, the best at each charge that the defect held. A relaxation stops, often at its first step in the second functional, once it is predicted to gain under 4 meV more in the first or 8 meV in the second, and that gain is counted. One that runs out of steps may have up to 50 meV left. The size correction (after Kumagai and Oba) uses a static permittivity of 11 to 24 by axis.", "At a charge of −2 or above, the vacancy's holes can bond the anions around it in many ways. So further starting structures brought those anions together, or moved one towards the empty site. The most promising new structures, if any, were also relaxed in r²SCAN+rVV10, and count where it finds them clearly lower. A still lower one isn't ruled out.", "The remaining notes are on the crystal's structure and ground state.", "With spin–orbit coupling a gap in r²SCAN+rVV10 is usually too narrow, so it needn't be nearer the real one than the gap without."], "caution": "Some of these results are doubtful; see the notes after them.", "values": {"host_band_gap_eV": 1.29, "stable_charges": null, "transition_levels": [{"charges": "-2/-4", "above_valence_band_eV": null, "below_conduction_band_eV": null}], "formation_energy_with_fermi_level_at_valence_band_top_eV": {"-2": null, "-4": 5.09}, "formation_energy_with_fermi_level_in_mid_gap_eV": 2.51, "growth_for_these_energies": {"favours_the_defect": "most", "chemical_potentials_from_elements_at_0_K_eV": {"Zr": -2.87}, "in_equilibrium_with": ["the phases into which the crystal would decompose, in its place", "solid ZrTe₂ from the Materials Project", "solid ZrTe₃ from the Materials Project"]}, "opposite_growth": {"chemical_potentials_from_elements_at_0_K_eV": {"Zr": -1.35}, "in_equilibrium_with": ["the phases into which the crystal would decompose, in its place", "solid ZrTe₂ from the Materials Project", "solid Zr₅Te₈ (structure by analogy)"], "adds_to_formation_energy_eV": 1.51}}, "structure": {"origin_choice": 2, "cell": {"a": 3.646, "c": 8.987}, "sites": [["Zr", "2c", 0.25, 0.25, 0.1334], ["O", "2a", 0.75, 0.25, 0], ["Te", "2c", 0.25, 0.25, 0.6818]], "relaxed_in": "r²SCAN+rVV10", "starting_structure": "a calculated one from the Alexandria database"}, "ground_state": {"method": "r²SCAN+rVV10", "program": "our DFT code", "energy_above_hull_meV_per_atom": 21, "magnetic_order": "none"}, "notes_on_the_results": {"notes": ["Aligned by the mean electrostatic potential, HSE06's valence-band top lies 0.21 eV below r²SCAN+rVV10's, and its conduction-band bottom 0.25 eV above r²SCAN+rVV10's, whose gap is 0.84 eV with the supercell's settings. These values leave out spin–orbit coupling, which narrows the ground state's gap by 0.23 eV. Unless it is said below, a deep level stays put while those edges move, so its depth changes by that edge's shift.", "It isn't known whether the defect can turn positive.", "At a charge of −4, its 4 nearest O (at first 2.18 Å away) move about 0.15 Å outwards. At a charge of 0, its 4 nearest O (at first 2.18 Å away) move about 0.1 Å outwards.", "At a charge of +2 it or the atoms near it can rearrange, but the best such structure that was found misses being stable by 0.20 eV where it comes nearest: its 4 nearest O (at first 2.18 Å away) move by 0.1 to 0.3 Å outwards.", "These energies put the crystal 21 meV per atom above its competing phases of other formulas, which is within the functional's error, so it is taken as level with them, which narrows the chemical potentials' range or fixes them.", "These further numbers aren't settled. By r²SCAN+rVV10's own states, at +2, 0 and −4, (0/−4) lies 0.59 eV above the valence-band top. With a calculated band mass of 0.44 free-electron masses, a hydrogen-like model would bind the hole at a charge of −3 by roughly 0.28 eV, though it doesn't hold for so tight an orbit.", "A charge of −3 may be stable too, since there is only a bound on its energy. Whether a charge more positive than −2 is stable isn't known, since that turns on an energy that this method can't give.", "These numbers aren't settled, and are only for information. The charges that came out stable are 0 and −4. With the Fermi level at the valence-band top, the formation energy came out at 2.93 eV at a charge of +2, 2.73 eV at 0 and 4.68 eV or less at −2. A bound isn't a run's energy, but that of the next charge with a weakly bound carrier added. Counted from the valence-band top, the runs put the level (0/−4) at 0.59 eV.", "O₂ is taken as no richer than at 1000 K and 1 bar, and all else is at 0 K. With the Fermi level less than 0.02 eV below the conduction-band bottom its energy is below zero, so it would form until it had pushed the Fermi level back.", "The size correction reaches 2.7 eV, so the energy at a charge of −4 is less sure.", "The remaining notes are on the crystal's structure and ground state.", "At its size, the gap in r²SCAN+rVV10 is typically 20 to 40% too narrow, by our tests, and can be under half the real one."], "on_the_method": {"known_error": "This sort of defect wasn't checked systematically, but donors' levels deeper than 0.1 eV were 0.4 eV from measured ones on average, and anion vacancies' 0.6 eV; formation energies were 0.5 eV off for Schottky and Frenkel pairs, nearly all in halides, and a like calculation of neutral oxygen vacancies was 0.8 eV off."}}, "run_times": {"this_property": ["Our DFT code, r²SCAN single point, 2 runs (6 atoms): 6 s (100 k-points) and 6 s (294 k-points) on 4 vCPUs (AMD EPYC).", "Our DFT code, r²SCAN single point with band energies, 2 runs (6 atoms, 196 k-points): 7 s (bands at 17 k-points) and 11 s (bands at 123 k-points) on 4 vCPUs (AMD EPYC).", "Our DFT code, HSE06 single point with band energies (6 atoms, 128 k-points, bands at 2 k-points): 37 s on 16 vCPUs (Intel Xeon).", "Our DFT code, r²SCAN single point with band energies (6 atoms, 144 k-points, bands at 4 k-points): 7 s on 4 vCPUs (Intel Xeon).", "Our DFT code, r²SCAN DFPT Γ-point phonons, permittivity and Born charges with their ground state (6 atoms, 196 k-points, 1,176-point k-mesh for the density and further k-points of its own for the field's response): 56 s on 16 vCPUs (Intel Xeon).", "pydefect, finite-size charge corrections, 23 runs: 2 to 3 s each on 4 vCPUs, summing to 47 s.", "Its runs, timed or not, include those on the perfect crystal, and any on an element, but not those behind its hull of competing phases."]}}